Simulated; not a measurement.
{"formula": "LaAuZnAl2", "space_group": "I-4m2", "property": "relaxed structure and formation energy", "method": {"name": "r²SCAN", "program": "our DFT code", "known_error": "On alloys and other crystals with few anions or none in our tests, it missed measured formation enthalpies by 0.05 eV per atom and volumes by 1.5% on average. Its competing phases and elements may have used any of our builds. Put on one zero, their energies agreed within 0.13 meV per atom in nine of ten, but about one magnetic run in fifty ended in another state."}, "notes": ["A learned potential took the relaxation's first steps, and DFT finished it. No distortion of lower symmetry was looked for, except any that an order of spins or orbitals brings, so the crystal may be unstable against one.", "The values with spin–orbit coupling rest on a further run, with no atom moved. All the others leave it out. In our tests on six compounds, our DFT code and VASP differed by 0.01 eV per atom on average in the coupling's effect on the formation energy.", "The hull is built from a list of measured and predicted phases of these elements, in the same method. Most of those were relaxed by a learned potential and then loosely by DFT, which in a few left the potential's cell as it was.", "In our tests the cohesive energies of 22 transition metals missed by 0.4 eV per atom on average, and a compound carries its elements' errors in proportion.", "The states at the Fermi level are averaged over about 0.1 eV.", "The formation energy is relative to double hcp La, fcc Au, hcp Zn and fcc Al.", "Our list of phases has no other structure of this formula, so none was compared."], "structure": {"cell": {"a": 4.414, "c": 10.557}, "sites": [["La", "2a", 0, 0, 0], ["Au", "2c", 0, 0.5, 0.25], ["Zn", "2d", 0, 0.5, 0.75], ["Al", "4e", 0, 0, 0.3767]], "relaxed_in": "r²SCAN", "before_relaxation": {"source": "a calculated one from the Alexandria database", "space_group": "I-4m2", "cell": {"a": 4.467, "c": 10.476}, "sites": [["La", "2a", 0, 0, 0], ["Au", "2c", 0, 0.5, 0.25], ["Zn", "2d", 0, 0.5, 0.75], ["Al", "4e", 0, 0, 0.3765]]}}, "values": {"formation_energy_eV_per_atom": -0.616, "energy_above_hull_meV_per_atom": 64, "cohesive_energy_eV_per_atom": 3.82, "band_gap_eV": 0.0, "states_at_fermi_level_per_eV_per_atom": 0.36, "unenhanced_sommerfeld_coefficient_mJ_per_K2_per_mol_of_atoms": 0.84, "density_g_per_cm3": 7.35, "volume_Å3_per_atom": 20.57, "magnetic_order": "none", "formation_energy_with_spin_orbit_eV_per_atom": -0.632, "band_gap_with_spin_orbit_eV": 0.0, "states_at_fermi_level_with_spin_orbit_per_eV_per_atom": 0.36, "dimensions_of_bonding": 3, "is_polar": false, "nearest_neighbours_Å": {"Au–Al": 2.58, "Zn–Al": 2.58, "La–Al": 3.38}, "neighbours": {"La": "8 Al at 3.38 Å, 4 Au at 3.44 Å and 4 Zn at 3.44 Å", "Au": "4 Al at 2.58 Å, 4 Zn at 3.12 Å and 4 La at 3.44 Å [distorted cuboctahedron]", "Zn": "4 Al at 2.58 Å, 4 Au at 3.12 Å and 4 La at 3.44 Å [distorted cuboctahedron]", "Al": "2 Au at 2.58 Å, 2 Zn at 2.58 Å, 1 Al at 2.60 Å and 4 La at 3.38 Å"}, "lowest_mixture_of_other_formulas": [{"formula": "La2Au3ZnAl4", "space_group": "P-4m2", "share_of_atoms": 0.667, "formation_energy_eV_per_atom": -0.766, "structure_is_from": "Alexandria"}, {"formula": "LaZn2Al2", "space_group": "I4/mmm", "share_of_atoms": 0.333, "formation_energy_eV_per_atom": -0.507, "structure_is_from": "the Materials Project"}], "energy_above_that_mixture_meV_per_atom": 64}, "notes_on_the_results": {"notes": ["No lower state came from starting with parallel or opposed spins."]}, "run_times": {"relaxation_and_ground_state": ["The learned potential PET-MAD, first guess at the structure, which DFT may not use (5 atoms): 13 s on 4 vCPUs (AMD EPYC).", "Our DFT code, r²SCAN single point, 11 runs: from 6 s (5 atoms, 392 k-points, light settings) to 27 s (10 atoms, 216 k-points, spin-polarised, light settings) on 4 vCPUs (AMD EPYC), summing to 2.1 min.", "Our DFT code, r²SCAN single point (10 atoms, 256 k-points, spin-polarised, light settings): 15 s on 16 vCPUs (AMD EPYC).", "Our DFT code, r²SCAN relaxation, 2 runs (5 atoms): 13 s (400 k-points, 5 steps) and 22 s (864 k-points, 4 steps) on 4 vCPUs (AMD EPYC).", "Our DFT code, r²SCAN single point with band energies (5 atoms, 512 k-points, bands at 199 k-points): 25 s on 4 vCPUs (AMD EPYC).", "Our DFT code, r²SCAN single point with density of states (5 atoms, 243 k-points, 1,944-point k-mesh for the density of states): 12 s on 4 vCPUs (AMD EPYC).", "Our DFT code, r²SCAN+SOC single point with density of states (5 atoms, 243 k-points, 1,944-point k-mesh for the density of states): 12 s on 16 vCPUs (AMD EPYC).", "Together these used 21 vCPU-minutes."]}}